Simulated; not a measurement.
{"series": "Core levels after adsorption of butanal on the metals, nitrides and oxides that meet in selective deposition", "what_changes": "the surface", "about": "These values are gathered from the members' own records, and the series may have further members that aren't given here. A pair of members is compared in the methods that have both. The methods disagree on it if two put it in opposite orders, each by more than any stated margin, and it's otherwise too close to tell if one is within that margin. Signs are counted likewise. A percentage is null where the mean size is within the margin. Agreement between methods doesn't show that they're right.", "quantities": [{"quantity": "O 1s binding energy from the Fermi level, in eV", "methods_and_checks": ["Plane-wave PAW DFT in VASP 6.6.1, as the difference of total energies with and without a core hole, corrected on a surface for the hole's periodic images. Each functional takes the same structure, which r²SCAN+rVV10 in our DFT code relaxed, mostly from a learned potential's proposal. Each element's binding energies are tied to one measured line, so the functionals' agreement on their size shows little, and it's their changes between members that test them. The runs have a frozen core, and on our test molecules r²SCAN's 2p shifts of Al, Si, P and S were on average 6 to 7% larger than all-electron PySCF's, by up to 0.6 eV, and some metals' were off by as large a share or more. A small shift whose initial- and final-state parts nearly cancel can be off by a larger one. A member with unlike atoms of an element gives the sort that its note names. Unless the quantity names an element, that atom can be of another element from one member to the next, as the one that binds comes first. Outside metals each face has its own zero, its vacuum level, so a change of binding energy between faces includes that of their potentials, and spectra wouldn't show it as it stands. Members can differ in their site and coverage, and their own records have the known errors."], "members": [{"member": "bare Co(0001)", "note": "1s of O in butanal, bonded to C, and to 3 Co of the surface; its sort is unchecked against measurements", "r²SCAN": 531.32, "RPBE": 531.41, "PBEsol": 531.61}, {"member": "bare Ru(0001)", "note": "1s of O in butanal, bonded to C, and to 2 Ru of the surface; its sort is unchecked against measurements", "r²SCAN": 530.87, "RPBE": 530.91, "PBEsol": 531.09}, {"member": "Ru(0001), with a quarter layer of O in hcp hollows (2×2)", "note": "1s of O in butanal, bonded to C, and to 2 Ru of the surface; its sort is unchecked against measurements", "r²SCAN": 530.52, "RPBE": 530.63, "PBEsol": 530.83}, {"member": "bare Mo(110)", "note": "1s of O in butanal, bonded to C, and to 2 Mo of the surface; its sort is unchecked against measurements", "r²SCAN": 531.2, "RPBE": 531.24, "PBEsol": 531.42}, {"member": "Mo(110), with half a layer of O in threefold hollows (2×1)", "note": "1s of O in butanal, bonded to C, and to 2 Mo of the surface; its sort is unchecked against measurements", "r²SCAN": 531.11, "RPBE": 531.18, "PBEsol": 531.38}, {"member": "bare W(110)", "note": "1s of O in butanal, bonded to C, and to 2 W of the surface; its sort is unchecked against measurements", "r²SCAN": 531.44, "RPBE": 531.5, "PBEsol": 531.67}, {"member": "bare TiN(100)", "note": "1s of O in butanal, bonded to C, and to Ti of the surface; its sort is unchecked against measurements", "r²SCAN": 530.53, "RPBE": 530.49, "PBEsol": 530.62}], "agreement": {"margin": 0.1, "all methods": {"on_each_member's_sign": {"agree": 7, "disagree": 0}, "on_each_pair's_order": {"agree": 18, "disagree": 0, "too_close_to_tell": 3}}, "RPBE against r²SCAN": {"on_each_member's_sign": {"agree": 7, "disagree": 0}, "on_each_pair's_order": {"agree": 18, "disagree": 0, "too_close_to_tell": 3}, "mean_difference": 0.0529, "mean_absolute_difference_as_percent_of_the_mean_size": 0.0, "mean_absolute_difference_in_changes_between_members_as_percent_of_their_mean_size": 12.4}, "PBEsol against r²SCAN": {"on_each_member's_sign": {"agree": 7, "disagree": 0}, "on_each_pair's_order": {"agree": 18, "disagree": 0, "too_close_to_tell": 3}, "mean_difference": 0.233, "mean_absolute_difference_as_percent_of_the_mean_size": 0.0, "mean_absolute_difference_in_changes_between_members_as_percent_of_their_mean_size": 18.2}}}, {"quantity": "shift from free butanal's O bonded to C, in eV", "methods_and_checks": ["Plane-wave PAW DFT in VASP 6.6.1, as the difference of total energies with and without a core hole, corrected on a surface for the hole's periodic images. Each functional takes the same structure, which r²SCAN+rVV10 in our DFT code relaxed, mostly from a learned potential's proposal. Each element's binding energies are tied to one measured line, so the functionals' agreement on their size shows little, and it's their changes between members that test them. The runs have a frozen core, and on our test molecules r²SCAN's 2p shifts of Al, Si, P and S were on average 6 to 7% larger than all-electron PySCF's, by up to 0.6 eV, and some metals' were off by as large a share or more. A small shift whose initial- and final-state parts nearly cancel can be off by a larger one. A member with unlike atoms of an element gives the sort that its note names. Unless the quantity names an element, that atom can be of another element from one member to the next, as the one that binds comes first. Outside metals each face has its own zero, its vacuum level, so a change of binding energy between faces includes that of their potentials, and spectra wouldn't show it as it stands. Members can differ in their site and coverage, and their own records have the known errors."], "members": [{"member": "bare Co(0001)", "note": "1s of O in butanal, bonded to C, and to 3 Co of the surface; counted from free butanal's O bonded to C; its sort is unchecked against measurements", "r²SCAN": -1.86, "RPBE": -1.95, "PBEsol": -1.57}, {"member": "bare Ru(0001)", "note": "1s of O in butanal, bonded to C, and to 2 Ru of the surface; counted from free butanal's O bonded to C; its sort is unchecked against measurements", "r²SCAN": -2.28, "RPBE": -2.37, "PBEsol": -2.02}, {"member": "Ru(0001), with a quarter layer of O in hcp hollows (2×2)", "note": "1s of O in butanal, bonded to C, and to 2 Ru of the surface; counted from free butanal's O bonded to C; its sort is unchecked against measurements", "r²SCAN": -2.47, "RPBE": -2.5, "PBEsol": -2.16}, {"member": "bare Mo(110)", "note": "1s of O in butanal, bonded to C, and to 2 Mo of the surface; counted from free butanal's O bonded to C; its sort is unchecked against measurements", "r²SCAN": -2.36, "RPBE": -2.46, "PBEsol": -2.13}, {"member": "Mo(110), with half a layer of O in threefold hollows (2×1)", "note": "1s of O in butanal, bonded to C, and to 2 Mo of the surface; counted from free butanal's O bonded to C; its sort is unchecked against measurements", "r²SCAN": -1.99, "RPBE": -2.06, "PBEsol": -1.76}, {"member": "bare W(110)", "note": "1s of O in butanal, bonded to C, and to 2 W of the surface; counted from free butanal's O bonded to C; its sort is unchecked against measurements", "r²SCAN": -1.84, "RPBE": -1.97, "PBEsol": -1.7}, {"member": "bare TiN(100)", "note": "1s of O in butanal, bonded to C, and to Ti of the surface; counted from free butanal's O bonded to C; its sort is unchecked against measurements", "r²SCAN": -4.96, "RPBE": -5.03, "PBEsol": -4.76}, {"member": "hydroxylated α-Al₂O₃(0001), with 15.3 bridging OH per nm²", "note": "1s of O in butanal (which has no bond to the surface), bonded to C; counted from free butanal's O bonded to C; its own record has a doubt. Its energy was slow to settle, probably as electrons drifted into a level that the hole pulls down, so every functional's value may include some or all of that transfer.", "r²SCAN": -1.51, "HSE06": -1.38, "PBEsol": -1.59}, {"member": "hydroxylated monoclinic HfO₂(-111), with 2.3 terminal OH and 2.3 bridging OH per nm²", "note": "1s of O in butanal, bonded to C, and to Hf of the surface; counted from free butanal's O bonded to C; its sort is unchecked against measurements", "r²SCAN": -2.55, "HSE06": -2.6, "PBEsol": -2.54}, {"member": "amorphous SiO₂ with 4.1 OH per nm²", "note": "1s of O in butanal (which has no bond to the surface), bonded to C; counted from free butanal's O bonded to C; its sort is unchecked against measurements", "r²SCAN": 0.46, "HSE06": 0.44, "PBEsol": 0.4}, {"member": "α-cristobalite SiO₂(101) with 4.9 single silanols per nm²", "note": "1s of O in butanal (which has no bond to the surface), bonded to C; counted from free butanal's O bonded to C; its sort is unchecked against measurements", "r²SCAN": 0.54, "HSE06": 0.53, "PBEsol": 0.5}, {"member": "α-cristobalite SiO₂(101) with 2.4 OSiMe₃ and 2.4 OH per nm²", "note": "1s of O in butanal (which has no bond to the surface), bonded to C; counted from free butanal's O bonded to C; its own record has a doubt; its sort is unchecked against measurements. Its energy was slow to settle, probably as electrons drifted into a level that the hole pulls down, so every functional's value may include some or all of that transfer.", "PBEsol": -0.77}]}, {"quantity": "C 1s binding energy from the Fermi level, in eV", "methods_and_checks": ["Plane-wave PAW DFT in VASP 6.6.1, as the difference of total energies with and without a core hole, corrected on a surface for the hole's periodic images. Each functional takes the same structure, which r²SCAN+rVV10 in our DFT code relaxed, mostly from a learned potential's proposal. Each element's binding energies are tied to one measured line, so the functionals' agreement on their size shows little, and it's their changes between members that test them. The runs have a frozen core, and on our test molecules r²SCAN's 2p shifts of Al, Si, P and S were on average 6 to 7% larger than all-electron PySCF's, by up to 0.6 eV, and some metals' were off by as large a share or more. A small shift whose initial- and final-state parts nearly cancel can be off by a larger one. A member with unlike atoms of an element gives the sort that its note names. Unless the quantity names an element, that atom can be of another element from one member to the next, as the one that binds comes first. Outside metals each face has its own zero, its vacuum level, so a change of binding energy between faces includes that of their potentials, and spectra wouldn't show it as it stands. Members can differ in their site and coverage, and their own records have the known errors."], "members": [{"member": "bare Co(0001)", "note": "1s of C in butanal, bonded to H, O and C, and to Co of the surface; its sort is unchecked against measurements", "r²SCAN": 284.63, "RPBE": 284.76, "PBEsol": 284.9}, {"member": "bare Ru(0001)", "note": "1s of C in butanal, bonded to H, O and C, and to 2 Ru of the surface; its sort is unchecked against measurements", "r²SCAN": 285.54, "RPBE": 285.55, "PBEsol": 285.69}, {"member": "Ru(0001), with a quarter layer of O in hcp hollows (2×2)", "note": "1s of C in butanal, bonded to H, O and C, and to Ru of the surface; its sort is unchecked against measurements", "r²SCAN": 284.49, "RPBE": 284.57, "PBEsol": 284.69}, {"member": "bare Mo(110)", "note": "1s of C in butanal, bonded to H, O and C, and to 2 Mo of the surface; its sort is unchecked against measurements", "r²SCAN": 285.5, "RPBE": 285.52, "PBEsol": 285.64}, {"member": "Mo(110), with half a layer of O in threefold hollows (2×1)", "note": "1s of C in butanal, bonded to H, O and C, and to 2 Mo of the surface; its sort is unchecked against measurements", "r²SCAN": 284.83, "RPBE": 284.89, "PBEsol": 285.05}, {"member": "bare W(110)", "note": "1s of C in butanal, bonded to H, O and C, and to 2 W of the surface; its sort is unchecked against measurements", "r²SCAN": 285.74, "RPBE": 285.77, "PBEsol": 285.88}, {"member": "bare TiN(100)", "note": "1s of C in butanal, bonded to H, O and C, and to Ti of the surface; its sort is unchecked against measurements", "r²SCAN": 284.53, "RPBE": 284.49, "PBEsol": 284.59}], "agreement": {"margin": 0.1, "all methods": {"on_each_member's_sign": {"agree": 7, "disagree": 0}, "on_each_pair's_order": {"agree": 18, "disagree": 0, "too_close_to_tell": 3}}, "RPBE against r²SCAN": {"on_each_member's_sign": {"agree": 7, "disagree": 0}, "on_each_pair's_order": {"agree": 18, "disagree": 0, "too_close_to_tell": 3}, "mean_difference": 0.0414, "mean_absolute_difference_as_percent_of_the_mean_size": 0.0, "mean_absolute_difference_in_changes_between_members_as_percent_of_their_mean_size": 10.4}, "PBEsol against r²SCAN": {"on_each_member's_sign": {"agree": 7, "disagree": 0}, "on_each_pair's_order": {"agree": 18, "disagree": 0, "too_close_to_tell": 3}, "mean_difference": 0.169, "mean_absolute_difference_as_percent_of_the_mean_size": 0.1, "mean_absolute_difference_in_changes_between_members_as_percent_of_their_mean_size": 12.8}}}, {"quantity": "shift from free butanal's C bonded to H, O and C, in eV", "methods_and_checks": ["Plane-wave PAW DFT in VASP 6.6.1, as the difference of total energies with and without a core hole, corrected on a surface for the hole's periodic images. Each functional takes the same structure, which r²SCAN+rVV10 in our DFT code relaxed, mostly from a learned potential's proposal. Each element's binding energies are tied to one measured line, so the functionals' agreement on their size shows little, and it's their changes between members that test them. The runs have a frozen core, and on our test molecules r²SCAN's 2p shifts of Al, Si, P and S were on average 6 to 7% larger than all-electron PySCF's, by up to 0.6 eV, and some metals' were off by as large a share or more. A small shift whose initial- and final-state parts nearly cancel can be off by a larger one. A member with unlike atoms of an element gives the sort that its note names. Unless the quantity names an element, that atom can be of another element from one member to the next, as the one that binds comes first. Outside metals each face has its own zero, its vacuum level, so a change of binding energy between faces includes that of their potentials, and spectra wouldn't show it as it stands. Members can differ in their site and coverage, and their own records have the known errors."], "members": [{"member": "bare Co(0001)", "note": "1s of C in butanal, bonded to H, O and C, and to Co of the surface; counted from free butanal's C bonded to H, O and C; its sort is unchecked against measurements", "r²SCAN": -4.01, "RPBE": -3.9, "PBEsol": -3.59}, {"member": "bare Ru(0001)", "note": "1s of C in butanal, bonded to H, O and C, and to 2 Ru of the surface; counted from free butanal's C bonded to H, O and C; its sort is unchecked against measurements", "r²SCAN": -3.07, "RPBE": -3.03, "PBEsol": -2.73}, {"member": "Ru(0001), with a quarter layer of O in hcp hollows (2×2)", "note": "1s of C in butanal, bonded to H, O and C, and to Ru of the surface; counted from free butanal's C bonded to H, O and C; its sort is unchecked against measurements", "r²SCAN": -3.95, "RPBE": -3.85, "PBEsol": -3.6}, {"member": "bare Mo(110)", "note": "1s of C in butanal, bonded to H, O and C, and to 2 Mo of the surface; counted from free butanal's C bonded to H, O and C; its sort is unchecked against measurements", "r²SCAN": -3.52, "RPBE": -3.48, "PBEsol": -3.21}, {"member": "Mo(110), with half a layer of O in threefold hollows (2×1)", "note": "1s of C in butanal, bonded to H, O and C, and to 2 Mo of the surface; counted from free butanal's C bonded to H, O and C; its sort is unchecked against measurements", "r²SCAN": -3.73, "RPBE": -3.65, "PBEsol": -3.39}, {"member": "bare W(110)", "note": "1s of C in butanal, bonded to H, O and C, and to 2 W of the surface; counted from free butanal's C bonded to H, O and C; its sort is unchecked against measurements", "r²SCAN": -3.0, "RPBE": -2.99, "PBEsol": -2.79}, {"member": "bare TiN(100)", "note": "1s of C in butanal, bonded to H, O and C, and to Ti of the surface; counted from free butanal's C bonded to H, O and C; its sort is unchecked against measurements", "r²SCAN": -6.42, "RPBE": -6.33, "PBEsol": -6.1}, {"member": "hydroxylated monoclinic HfO₂(-111), with 2.3 terminal OH and 2.3 bridging OH per nm²", "note": "1s of C in butanal, bonded to H, O and C, and to O of the surface; counted from free butanal's C bonded to H, O and C; its sort is unchecked against measurements", "r²SCAN": -1.4, "HSE06": -1.43, "PBEsol": -1.38}, {"member": "amorphous SiO₂ with 4.1 OH per nm²", "note": "1s of C in butanal (which has no bond to the surface), bonded to H, O and C; counted from free butanal's C bonded to H, O and C; its own record has a doubt; its sort is unchecked against measurements. Its energy was slow to settle, probably as electrons drifted into a level that the hole pulls down, so every functional's value may include some or all of that transfer.", "HSE06": 0.28, "PBEsol": 0.13}, {"member": "α-cristobalite SiO₂(101) with 4.9 single silanols per nm²", "note": "1s of C in butanal (which has no bond to the surface), bonded to H, O and C; counted from free butanal's C bonded to H, O and C; its own record has a doubt; its sort is unchecked against measurements. Its energy was slow to settle, probably as electrons drifted into a level that the hole pulls down, so every functional's value may include some or all of that transfer.", "HSE06": 0.39, "PBEsol": 0.25}, {"member": "α-cristobalite SiO₂(101) with 2.4 OSiMe₃ and 2.4 OH per nm²", "note": "1s of C in butanal (which has no bond to the surface), bonded to H, O and C; counted from free butanal's C bonded to H, O and C; its own record has a doubt; its sort is unchecked against measurements. Its energy was slow to settle, probably as electrons drifted into a level that the hole pulls down, so every functional's value may include some or all of that transfer.", "HSE06": -0.82, "PBEsol": -0.94}]}, {"quantity": "shift from free butanal's C bonded to 2 H and 2 C, in eV", "methods_and_checks": ["Plane-wave PAW DFT in VASP 6.6.1, as the difference of total energies with and without a core hole, corrected on a surface for the hole's periodic images. Each functional takes the same structure, which r²SCAN+rVV10 in our DFT code relaxed, mostly from a learned potential's proposal. Each element's binding energies are tied to one measured line, so the functionals' agreement on their size shows little, and it's their changes between members that test them. The runs have a frozen core, and on our test molecules r²SCAN's 2p shifts of Al, Si, P and S were on average 6 to 7% larger than all-electron PySCF's, by up to 0.6 eV, and some metals' were off by as large a share or more. A small shift whose initial- and final-state parts nearly cancel can be off by a larger one. A member with unlike atoms of an element gives the sort that its note names. Unless the quantity names an element, that atom can be of another element from one member to the next, as the one that binds comes first. Outside metals each face has its own zero, its vacuum level, so a change of binding energy between faces includes that of their potentials, and spectra wouldn't show it as it stands. Members can differ in their site and coverage, and their own records have the known errors."], "members": [{"member": "bare Co(0001)", "note": "1s of C in butanal, bonded to 2 H and 2 C; counted from free butanal's C bonded to 2 H and 2 C (the one at 290.87 eV in r²SCAN, 1.52 and 1.52 Å from its heavy neighbours); its own record has a doubt; its sort is unchecked against measurements. With a hole in every cell the work function is under 2 eV, so the species probably draws too many electrons. Of its like atoms that share a line, only the one with the hole gives the shift. They differ in the gas, so a step to another member can include a change of atom.", "r²SCAN": -0.97, "RPBE": -1.01, "PBEsol": -0.91}, {"member": "bare Ru(0001)", "note": "1s of C in butanal, bonded to 2 H and 2 C; counted from free butanal's C bonded to 2 H and 2 C (the one at 291.14 eV in r²SCAN, 1.50 and 1.52 Å from its heavy neighbours); its sort is unchecked against measurements. Of its like atoms that share a line, only the one with the hole gives the shift. They differ in the gas, so a step to another member can include a change of atom.", "r²SCAN": -1.4, "RPBE": -1.49, "PBEsol": -1.33}, {"member": "Ru(0001), with a quarter layer of O in hcp hollows (2×2)", "note": "1s of C in butanal, bonded to 2 H and 2 C; the mean of 1 at -1.70 and 1 at -1.41 in r²SCAN; counted from free butanal's C bonded to 2 H and 2 C (the one at 291.14 eV in r²SCAN, 1.50 and 1.52 Å from its heavy neighbours) and free butanal's C bonded to 2 H and 2 C (the one at 290.87 eV in r²SCAN, 1.52 and 1.52 Å from its heavy neighbours); its sort is unchecked against measurements", "r²SCAN": -1.55, "RPBE": -1.63, "PBEsol": -1.46}, {"member": "bare Mo(110)", "note": "1s of C in butanal, bonded to 2 H and 2 C, and to Mo of the surface; counted from free butanal's C bonded to 2 H and 2 C (the one at 291.14 eV in r²SCAN, 1.50 and 1.52 Å from its heavy neighbours); its sort is unchecked against measurements", "r²SCAN": -1.41, "RPBE": -1.53, "PBEsol": -1.33}, {"member": "Mo(110), with half a layer of O in threefold hollows (2×1)", "note": "1s of C in butanal, bonded to 2 H and 2 C; counted from free butanal's C bonded to 2 H and 2 C (the one at 290.87 eV in r²SCAN, 1.52 and 1.52 Å from its heavy neighbours); its sort is unchecked against measurements. Of its like atoms that share a line, only the one with the hole gives the shift. They differ in the gas, so a step to another member can include a change of atom.", "r²SCAN": -1.43, "RPBE": -1.48, "PBEsol": -1.38}, {"member": "bare W(110)", "note": "1s of C in butanal, bonded to 2 H and 2 C, and to W of the surface; counted from free butanal's C bonded to 2 H and 2 C (the one at 291.14 eV in r²SCAN, 1.50 and 1.52 Å from its heavy neighbours); its sort is unchecked against measurements", "r²SCAN": -1.08, "RPBE": -1.23, "PBEsol": -1.09}, {"member": "bare TiN(100)", "note": "1s of C in butanal, bonded to 2 H and 2 C; the mean of 1 at -3.25 and 1 at -2.59 in r²SCAN; counted from free butanal's C bonded to 2 H and 2 C (the one at 291.14 eV in r²SCAN, 1.50 and 1.52 Å from its heavy neighbours) and free butanal's C bonded to 2 H and 2 C (the one at 290.87 eV in r²SCAN, 1.52 and 1.52 Å from its heavy neighbours); its own record has a doubt; its sort is unchecked against measurements. With a hole in every cell the work function is under 2 eV, so the species probably draws too many electrons.", "r²SCAN": -2.92, "RPBE": -2.97, "PBEsol": -2.87}, {"member": "hydroxylated α-Al₂O₃(0001), with 15.3 bridging OH per nm²", "note": "1s of C in butanal (which has no bond to the surface), bonded to 2 H and 2 C; counted from free butanal's C bonded to 2 H and 2 C (the one at 290.87 eV in r²SCAN, 1.52 and 1.52 Å from its heavy neighbours). Of its like atoms that share a line, only the one with the hole gives the shift. They differ in the gas, so a step to another member can include a change of atom.", "r²SCAN": -0.96, "HSE06": -0.95, "PBEsol": -1.02}, {"member": "hydroxylated monoclinic HfO₂(-111), with 2.3 terminal OH and 2.3 bridging OH per nm²", "note": "1s of C in butanal, bonded to 2 H and 2 C; counted from free butanal's C bonded to 2 H and 2 C (the one at 290.87 eV in r²SCAN, 1.52 and 1.52 Å from its heavy neighbours); its sort is unchecked against measurements. Of its like atoms that share a line, only the one with the hole gives the shift. They differ in the gas, so a step to another member can include a change of atom.", "r²SCAN": -1.18, "HSE06": -1.19, "PBEsol": -1.21}, {"member": "amorphous SiO₂ with 4.1 OH per nm²", "note": "1s of C in butanal (which has no bond to the surface), bonded to 2 H and 2 C; the mean of 1 at -0.42 and 1 at -0.26 in r²SCAN; counted from free butanal's C bonded to 2 H and 2 C (the one at 290.87 eV in r²SCAN, 1.52 and 1.52 Å from its heavy neighbours) and free butanal's C bonded to 2 H and 2 C (the one at 291.14 eV in r²SCAN, 1.50 and 1.52 Å from its heavy neighbours); its sort is unchecked against measurements", "r²SCAN": -0.34, "HSE06": -0.35, "PBEsol": -0.4}, {"member": "α-cristobalite SiO₂(101) with 4.9 single silanols per nm²", "note": "1s of C in butanal (which has no bond to the surface), bonded to 2 H and 2 C; the mean of 1 at -0.10 and 1 at 0.11 in r²SCAN; counted from free butanal's C bonded to 2 H and 2 C (the one at 290.87 eV in r²SCAN, 1.52 and 1.52 Å from its heavy neighbours) and free butanal's C bonded to 2 H and 2 C (the one at 291.14 eV in r²SCAN, 1.50 and 1.52 Å from its heavy neighbours); its sort is unchecked against measurements", "r²SCAN": 0.01, "HSE06": 0.0, "PBEsol": -0.05}, {"member": "α-cristobalite SiO₂(101) with 2.4 OSiMe₃ and 2.4 OH per nm²", "note": "1s of C in butanal (which has no bond to the surface), bonded to 2 H and 2 C; counted from free butanal's C bonded to 2 H and 2 C (the one at 290.87 eV in r²SCAN, 1.52 and 1.52 Å from its heavy neighbours); its sort is unchecked against measurements. Of its like atoms that share a line, only the one with the hole gives the shift. They differ in the gas, so a step to another member can include a change of atom.", "r²SCAN": -0.76, "HSE06": -0.76, "PBEsol": -0.82}], "agreement": {"margin": 0.1, "all methods": {"on_each_member's_sign": {"agree": 11, "disagree": 0, "too_close_to_tell": 1}, "on_each_pair's_order": {"agree": 57, "disagree": 0, "too_close_to_tell": 9}}, "PBEsol against r²SCAN": {"on_each_member's_sign": {"agree": 11, "disagree": 0, "too_close_to_tell": 1}, "on_each_pair's_order": {"agree": 58, "disagree": 0, "too_close_to_tell": 8}, "mean_difference": 0.01, "mean_absolute_difference_as_percent_of_the_mean_size": 4.9, "mean_absolute_difference_in_changes_between_members_as_percent_of_their_mean_size": 9.2}, "RPBE against r²SCAN": {"on_each_member's_sign": {"agree": 7, "disagree": 0}, "on_each_pair's_order": {"agree": 17, "disagree": 0, "too_close_to_tell": 4}, "mean_difference": -0.0829, "mean_absolute_difference_as_percent_of_the_mean_size": 5.4, "mean_absolute_difference_in_changes_between_members_as_percent_of_their_mean_size": 7.5}, "HSE06 against r²SCAN": {"on_each_member's_sign": {"agree": 4, "disagree": 0, "too_close_to_tell": 1}, "on_each_pair's_order": {"agree": 10, "disagree": 0}, "mean_difference": -0.004, "mean_absolute_difference_as_percent_of_the_mean_size": 1.2, "mean_absolute_difference_in_changes_between_members_as_percent_of_their_mean_size": 1.7}}}, {"quantity": "shift from free butanal's C bonded to 3 H and C, in eV", "methods_and_checks": ["Plane-wave PAW DFT in VASP 6.6.1, as the difference of total energies with and without a core hole, corrected on a surface for the hole's periodic images. Each functional takes the same structure, which r²SCAN+rVV10 in our DFT code relaxed, mostly from a learned potential's proposal. Each element's binding energies are tied to one measured line, so the functionals' agreement on their size shows little, and it's their changes between members that test them. The runs have a frozen core, and on our test molecules r²SCAN's 2p shifts of Al, Si, P and S were on average 6 to 7% larger than all-electron PySCF's, by up to 0.6 eV, and some metals' were off by as large a share or more. A small shift whose initial- and final-state parts nearly cancel can be off by a larger one. A member with unlike atoms of an element gives the sort that its note names. Unless the quantity names an element, that atom can be of another element from one member to the next, as the one that binds comes first. Outside metals each face has its own zero, its vacuum level, so a change of binding energy between faces includes that of their potentials, and spectra wouldn't show it as it stands. Members can differ in their site and coverage, and their own records have the known errors."], "members": [{"member": "bare Co(0001)", "note": "1s of C in butanal, bonded to 3 H and C; counted from free butanal's C bonded to 3 H and C; its own record has a doubt; its sort is unchecked against measurements. With a hole in every cell the work function is under 2 eV, so the species probably draws too many electrons.", "r²SCAN": -0.34, "RPBE": -0.5, "PBEsol": -0.35}, {"member": "bare Ru(0001)", "note": "1s of C in butanal, bonded to 3 H and C; counted from free butanal's C bonded to 3 H and C; its own record has a doubt; its sort is unchecked against measurements. With a hole in every cell the work function is under 2 eV, so the species probably draws too many electrons.", "r²SCAN": -0.81, "RPBE": -0.9, "PBEsol": -0.82}, {"member": "Ru(0001), with a quarter layer of O in hcp hollows (2×2)", "note": "1s of C in butanal, bonded to 3 H and C; counted from free butanal's C bonded to 3 H and C; its sort is unchecked against measurements", "r²SCAN": -1.05, "RPBE": -1.11, "PBEsol": -1.0}, {"member": "bare Mo(110)", "note": "1s of C in butanal, bonded to 3 H and C; counted from free butanal's C bonded to 3 H and C; its own record has a doubt; its sort is unchecked against measurements. With a hole in every cell the work function is under 2 eV, so the species probably draws too many electrons.", "r²SCAN": -1.06, "RPBE": -1.15, "PBEsol": -1.04}, {"member": "Mo(110), with half a layer of O in threefold hollows (2×1)", "note": "1s of C in butanal, bonded to 3 H and C; counted from free butanal's C bonded to 3 H and C; its own record has a doubt; its sort is unchecked against measurements. With a hole in every cell the work function is under 2 eV, so the species probably draws too many electrons.", "r²SCAN": -1.09, "RPBE": -0.99, "PBEsol": -1.0}, {"member": "bare W(110)", "note": "1s of C in butanal, bonded to 3 H and C; counted from free butanal's C bonded to 3 H and C; its own record has a doubt; its sort is unchecked against measurements. With a hole in every cell the work function is under 2 eV, so the species probably draws too many electrons.", "r²SCAN": -0.82, "RPBE": -0.93}, {"member": "bare TiN(100)", "note": "1s of C in butanal, bonded to 3 H and C; counted from free butanal's C bonded to 3 H and C; its own record has a doubt; its sort is unchecked against measurements. With a hole in every cell the work function is under 2 eV, so the species probably draws too many electrons.", "r²SCAN": -2.0, "RPBE": -2.16, "PBEsol": -2.0}, {"member": "hydroxylated α-Al₂O₃(0001), with 15.3 bridging OH per nm²", "note": "1s of C in butanal (which has no bond to the surface), bonded to 3 H and C; counted from free butanal's C bonded to 3 H and C", "r²SCAN": -0.98, "HSE06": -0.97, "PBEsol": -1.04}, {"member": "hydroxylated monoclinic HfO₂(-111), with 2.3 terminal OH and 2.3 bridging OH per nm²", "note": "1s of C in butanal, bonded to 3 H and C; counted from free butanal's C bonded to 3 H and C; its sort is unchecked against measurements", "r²SCAN": -1.04, "HSE06": -1.05, "PBEsol": -1.07}, {"member": "amorphous SiO₂ with 4.1 OH per nm²", "note": "1s of C in butanal (which has no bond to the surface), bonded to 3 H and C; counted from free butanal's C bonded to 3 H and C; its sort is unchecked against measurements", "r²SCAN": -0.86, "PBEsol": -0.93}, {"member": "α-cristobalite SiO₂(101) with 4.9 single silanols per nm²", "note": "1s of C in butanal (which has no bond to the surface), bonded to 3 H and C; counted from free butanal's C bonded to 3 H and C; its sort is unchecked against measurements", "r²SCAN": -0.35, "HSE06": -0.35, "PBEsol": -0.4}, {"member": "α-cristobalite SiO₂(101) with 2.4 OSiMe₃ and 2.4 OH per nm²", "note": "1s of C in butanal (which has no bond to the surface), bonded to 3 H and C; counted from free butanal's C bonded to 3 H and C; its sort is unchecked against measurements", "r²SCAN": -0.66, "HSE06": -0.65, "PBEsol": -0.71}]}, {"quantity": "shift from the substrate's own line, of a surface atom that the species has changed, in eV", "methods_and_checks": ["Plane-wave PAW DFT in VASP 6.6.1, as the difference of total energies with and without a core hole, corrected on a surface for the hole's periodic images. Each functional takes the same structure, which r²SCAN+rVV10 in our DFT code relaxed, mostly from a learned potential's proposal. Each element's binding energies are tied to one measured line, so the functionals' agreement on their size shows little, and it's their changes between members that test them. The runs have a frozen core, and on our test molecules r²SCAN's 2p shifts of Al, Si, P and S were on average 6 to 7% larger than all-electron PySCF's, by up to 0.6 eV, and some metals' were off by as large a share or more. A small shift whose initial- and final-state parts nearly cancel can be off by a larger one. A member with unlike atoms of an element gives the sort that its note names. Unless the quantity names an element, that atom can be of another element from one member to the next, as the one that binds comes first. Outside metals each face has its own zero, its vacuum level, so a change of binding energy between faces includes that of their potentials, and spectra wouldn't show it as it stands. Members can differ in their site and coverage, and their own records have the known errors."], "members": [{"member": "bare Co(0001)", "note": "2p3/2 of surface Co bonded to 9 Co, and to C and O of the species; its own record has a doubt; its sort is unchecked against measurements", "r²SCAN": 0.01, "RPBE": 0.0, "PBEsol": -0.02}, {"member": "bare Ru(0001)", "note": "3d5/2 of surface Ru bonded to 9 Ru, and to O of the species; its sort is unchecked against measurements", "r²SCAN": -0.16, "RPBE": -0.16, "PBEsol": -0.14}, {"member": "Ru(0001), with a quarter layer of O in hcp hollows (2×2)", "note": "3d5/2 of surface Ru bonded to O and 9 Ru, and to O of the species; its sort is unchecked against measurements", "r²SCAN": 0.25, "RPBE": 0.23, "PBEsol": 0.24}, {"member": "bare Mo(110)", "note": "3d5/2 of surface Mo bonded to 10 Mo, and to O of the species; its sort is unchecked against measurements", "r²SCAN": -0.03, "RPBE": -0.05, "PBEsol": -0.04}, {"member": "Mo(110), with half a layer of O in threefold hollows (2×1)", "note": "3d5/2 of surface Mo bonded to O and 10 Mo, and to O and C of the species; its sort is unchecked against measurements", "r²SCAN": 0.43, "RPBE": 0.39, "PBEsol": 0.38}, {"member": "bare W(110)", "note": "4f7/2 of surface W bonded to 10 W, and to O of the species; its sort is unchecked against measurements", "r²SCAN": -0.01, "RPBE": -0.01, "PBEsol": 0.01}, {"member": "bare TiN(100)", "note": "2p3/2 of surface Ti bonded to 5 N, and to O of the species; its sort is unchecked against measurements", "r²SCAN": 0.76, "RPBE": 0.65, "PBEsol": 0.62}, {"member": "hydroxylated monoclinic HfO₂(-111), with 2.3 terminal OH and 2.3 bridging OH per nm²", "note": "4f7/2 of surface Hf bonded to 5 O, and to O of the species; its sort is unchecked against measurements", "r²SCAN": -0.14, "HSE06": -0.12, "PBEsol": -0.15}], "agreement": {"margin": 0.1, "all methods": {"on_each_member's_sign": {"agree": 5, "disagree": 0, "too_close_to_tell": 3}, "on_each_pair's_order": {"agree": 23, "disagree": 0, "too_close_to_tell": 5}}, "PBEsol against r²SCAN": {"on_each_member's_sign": {"agree": 5, "disagree": 0, "too_close_to_tell": 3}, "on_each_pair's_order": {"agree": 23, "disagree": 0, "too_close_to_tell": 5}, "mean_difference": -0.0262, "mean_absolute_difference_as_percent_of_the_mean_size": 16.2, "mean_absolute_difference_in_changes_between_members_as_percent_of_their_mean_size": 15.1}, "RPBE against r²SCAN": {"on_each_member's_sign": {"agree": 4, "disagree": 0, "too_close_to_tell": 3}, "on_each_pair's_order": {"agree": 18, "disagree": 0, "too_close_to_tell": 3}, "mean_difference": -0.0286, "mean_absolute_difference_as_percent_of_the_mean_size": 12.1, "mean_absolute_difference_in_changes_between_members_as_percent_of_their_mean_size": 10.7}}}, {"quantity": "O 1s binding energy from the clean face's vacuum level, in eV", "methods_and_checks": ["Plane-wave PAW DFT in VASP 6.6.1, as the difference of total energies with and without a core hole, corrected on a surface for the hole's periodic images. Each functional takes the same structure, which r²SCAN+rVV10 in our DFT code relaxed, mostly from a learned potential's proposal. Each element's binding energies are tied to one measured line, so the functionals' agreement on their size shows little, and it's their changes between members that test them. The runs have a frozen core, and on our test molecules r²SCAN's 2p shifts of Al, Si, P and S were on average 6 to 7% larger than all-electron PySCF's, by up to 0.6 eV, and some metals' were off by as large a share or more. A small shift whose initial- and final-state parts nearly cancel can be off by a larger one. A member with unlike atoms of an element gives the sort that its note names. Unless the quantity names an element, that atom can be of another element from one member to the next, as the one that binds comes first. Outside metals each face has its own zero, its vacuum level, so a change of binding energy between faces includes that of their potentials, and spectra wouldn't show it as it stands. Members can differ in their site and coverage, and their own records have the known errors."], "members": [{"member": "hydroxylated α-Al₂O₃(0001), with 15.3 bridging OH per nm²", "note": "1s of O in butanal (which has no bond to the surface), bonded to C; its own record has a doubt. Its energy was slow to settle, probably as electrons drifted into a level that the hole pulls down, so every functional's value may include some or all of that transfer.", "r²SCAN": 536.69, "HSE06": 536.82, "PBEsol": 536.7}, {"member": "hydroxylated monoclinic HfO₂(-111), with 2.3 terminal OH and 2.3 bridging OH per nm²", "note": "1s of O in butanal, bonded to C, and to Hf of the surface; its sort is unchecked against measurements", "r²SCAN": 535.65, "HSE06": 535.6, "PBEsol": 535.75}, {"member": "amorphous SiO₂ with 4.1 OH per nm²", "note": "1s of O in butanal (which has no bond to the surface), bonded to C; its sort is unchecked against measurements", "r²SCAN": 538.66, "HSE06": 538.64, "PBEsol": 538.69}, {"member": "α-cristobalite SiO₂(101) with 4.9 single silanols per nm²", "note": "1s of O in butanal (which has no bond to the surface), bonded to C; its sort is unchecked against measurements", "r²SCAN": 538.74, "HSE06": 538.73, "PBEsol": 538.79}, {"member": "α-cristobalite SiO₂(101) with 2.4 OSiMe₃ and 2.4 OH per nm²", "note": "1s of O in butanal (which has no bond to the surface), bonded to C; its own record has a doubt; its sort is unchecked against measurements. Its energy was slow to settle, probably as electrons drifted into a level that the hole pulls down, so every functional's value may include some or all of that transfer.", "HSE06": 537.49, "PBEsol": 537.52}]}, {"quantity": "C 1s binding energy from the clean face's vacuum level, in eV", "methods_and_checks": ["Plane-wave PAW DFT in VASP 6.6.1, as the difference of total energies with and without a core hole, corrected on a surface for the hole's periodic images. Each functional takes the same structure, which r²SCAN+rVV10 in our DFT code relaxed, mostly from a learned potential's proposal. Each element's binding energies are tied to one measured line, so the functionals' agreement on their size shows little, and it's their changes between members that test them. The runs have a frozen core, and on our test molecules r²SCAN's 2p shifts of Al, Si, P and S were on average 6 to 7% larger than all-electron PySCF's, by up to 0.6 eV, and some metals' were off by as large a share or more. A small shift whose initial- and final-state parts nearly cancel can be off by a larger one. A member with unlike atoms of an element gives the sort that its note names. Unless the quantity names an element, that atom can be of another element from one member to the next, as the one that binds comes first. Outside metals each face has its own zero, its vacuum level, so a change of binding energy between faces includes that of their potentials, and spectra wouldn't show it as it stands. Members can differ in their site and coverage, and their own records have the known errors."], "members": [{"member": "hydroxylated monoclinic HfO₂(-111), with 2.3 terminal OH and 2.3 bridging OH per nm²", "note": "1s of C in butanal, bonded to H, O and C, and to O of the surface; its sort is unchecked against measurements", "r²SCAN": 292.26, "HSE06": 292.35, "PBEsol": 292.21}, {"member": "amorphous SiO₂ with 4.1 OH per nm²", "note": "1s of C in butanal (which has no bond to the surface), bonded to H, O and C; its own record has a doubt; its sort is unchecked against measurements. Its energy was slow to settle, probably as electrons drifted into a level that the hole pulls down, so every functional's value may include some or all of that transfer.", "HSE06": 294.07, "PBEsol": 293.72}, {"member": "α-cristobalite SiO₂(101) with 4.9 single silanols per nm²", "note": "1s of C in butanal (which has no bond to the surface), bonded to H, O and C; its own record has a doubt; its sort is unchecked against measurements. Its energy was slow to settle, probably as electrons drifted into a level that the hole pulls down, so every functional's value may include some or all of that transfer.", "HSE06": 294.18, "PBEsol": 293.84}, {"member": "α-cristobalite SiO₂(101) with 2.4 OSiMe₃ and 2.4 OH per nm²", "note": "1s of C in butanal (which has no bond to the surface), bonded to H, O and C; its own record has a doubt; its sort is unchecked against measurements. Its energy was slow to settle, probably as electrons drifted into a level that the hole pulls down, so every functional's value may include some or all of that transfer.", "HSE06": 292.97, "PBEsol": 292.65}]}]}